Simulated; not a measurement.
{"formula": "HfTaPt4", "space_group": "C2/m", "property": "plasma frequency and Fermi velocity", "method": {"name": "r²SCAN", "program": "The DFT code and BoltzTraP2 26.3.1", "known_error": "In our tests on 28 metals, its plasma frequencies missed the measured ones by 13% in the median and were mostly too high, most of all in the magnets Fe and FeSn, at 1.7 and 2.6 times the measured."}, "notes": ["BoltzTraP2 interpolated the bands from 614 irreducible k-points. The sums over the Fermi surface are at 300 K, without spin–orbit coupling. The plasma frequency is Drude's, unscreened. All electrons are taken to have one mean free path λ, which isn't calculated. Correlations that make electrons heavier are left out."], "values": {"plasma_frequency_eV": 4.71, "rms_fermi_velocity_1e5_m_per_s": 7.34, "resistivity_times_mean_free_path_1e-16_ohm_m2": 16.9, "lowest_plasma_frequency_eV": 3.92, "highest_plasma_frequency_eV": 5.07, "resistivity_times_mean_free_path_along_best_axis_1e-16_ohm_m2": 14.3, "resistivity_times_mean_free_path_along_worst_axis_1e-16_ohm_m2": 25.2}, "structure": {"cell": {"a": 9.216, "b": 3.416, "c": 6.831, "beta": 111.7}, "sites": [["Hf", "2a", 0, 0, 0], ["Ta", "2c", 0, 0, 0.5], ["Pt", "4i", 0.3383, 0, 0.179], ["Pt", "4i", 0.3415, 0, 0.6619]], "relaxed_in": "r²SCAN", "starting_structure": "a calculated one from the Alexandria database"}, "ground_state": {"method": "r²SCAN", "program": "dft", "energy_above_hull_meV_per_atom": 16, "magnetic_order": "none"}, "notes_on_the_results": {"notes": ["The plasma frequency is 5.07 eV along b, 5.05 at 4° from c and 3.92 at 4° from the normal to the bc plane, with a root mean square of 4.71. On their own k-mesh, these sums have 0.26 states per eV and atom at the Fermi level.", "The resistivity times λ is 14.3 × 10⁻¹⁶ Ω m² along b, 14.6 at 3° from c and 25.2 at 3° from the normal to the bc plane, with a harmonic mean of 16.9."]}, "run_times": {"this_property": ["r²SCAN single point with band energies (6 atoms, 480 k-points, bands at 209 k-points): 25 s on 4 vCPUs (AMD EPYC).", "r²SCAN single point with band energies, 2 runs (6 atoms, 480 k-points): 13 s (bands at 320 k-points) and 14 s (bands at 614 k-points) on 16 vCPUs (AMD EPYC).", "BoltzTraP2, band interpolation and Boltzmann transport, 2 runs (6 atoms, 3 bands): 10 s (614 irreducible k-points) and 11 s (209 irreducible k-points) on 4 vCPUs (AMD EPYC).", "Together these used 10 vCPU-minutes."]}}